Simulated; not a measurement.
{"formula": "Ca2NiAsO6", "space_group": "P2_1/m", "property": "band gap", "method": {"name": "HSE06, without phonons or spin–orbit coupling", "program": "dft", "known_error": "In our tests on 44 magnetic insulators of 3d metals, HSE06 missed the measured gap, mostly an edge of absorption, by 0.7 eV on average, and was usually too wide."}, "notes": ["Whether the gap is direct is judged in the zone of the magnetic cell, which is twice as large as the crystal's primitive cell and folds its bands.", "HSE06 can hold up moments and open a false gap in a compound that is really a metal, as many with one d electron or a mixed valence are.", "The remaining notes are on the crystal's structure and ground state.", "r²SCAN+U can choose the wrong magnetic order, or give one to a crystal that really has none."], "values": {"band_gap_eV": 1.13, "gap_type": "indirect", "least_direct_gap_eV": 1.21, "sizes_of_the_largest_moments_within_atomic_spheres_μB": {"Ni": 1.08, "O": 0.16}}, "structure": {"cell": {"a": 5.29, "b": 7.393, "c": 5.397, "beta": 87.91}, "sites": [["Ca", "2e", 0.0108, 0.25, 0.5564], ["Ca", "2e", 0.4919, 0.25, 0.0428], ["Ni", "2a", 0, 0, 0], ["As", "2d", 0.5, 0, 0.5], ["O", "2e", 0.5824, 0.25, 0.4826], ["O", "2e", 0.9258, 0.25, 0.9848], ["O", "4f", 0.2303, 0.0366, 0.3122], ["O", "4f", 0.3052, 0.0393, 0.7842]], "relaxed_in": "r²SCAN+U (U = 2.4 eV on Ni)", "starting_structure": "a calculated one from the Open Quantum Materials Database"}, "ground_state": {"method": "r²SCAN+U", "program": "dft", "energy_above_hull_meV_per_atom": 134, "band_gap_eV": 0.28, "magnetic_order": "antiferromagnetic"}, "run_times": {"this_property": ["HSE06 single point with band energies, 2 runs (40 atoms, 3×3×3 k-mesh, spin-polarised): 2.0 min (bands at 10 k-points) and 2.0 min (bands at 7 k-points) on 32 vCPUs (AMD EPYC)."]}}